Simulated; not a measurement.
{"formula": "Cs4Rb2BiSb", "space_group": "P-6m2", "property": "electric field gradients and quadrupole couplings", "method": {"name": "r²SCAN+rVV10", "program": "dft", "known_error": "In our tests on 74 crystals, 83 quadrupole couplings of various elements lay typically 10% from the measured ones, and within 25% four times in five, though small ones can be far off."}, "notes": ["The gradients are for atoms at rest. Vzz is the tensor's principal value of largest size. A coupling is the size of eQVzz/h, for the isotope's tabulated quadrupole moment Q (Stone, IAEA, INDC(NDS)-0833, 2021, and for Bi arXiv:2503.19488). A site's number counts its element's sites in the structure's order. The gradients are calculated with harder PAW data than usual, which can change the gradients at elements other than Bi by about a tenth.", "Spin–orbit coupling is left out, which can move the gradients at and beside Bi and Sb. In our tests it moved some heavy elements' by next to nothing, and Bi's in Bi₂Se₃ by over half.", "The remaining notes are on the crystal's structure and ground state.", "The ground state's two gaps alone don't show whether spin–orbit coupling has inverted the bands.", "Without spin–orbit coupling, the gap in r²SCAN+rVV10 of a compound of Pb, Bi or Po can be far wider than the real one, as it is in PbTe and Bi₂Te₃.", "With spin–orbit coupling a gap in r²SCAN+rVV10 is usually too narrow, unless the bands are inverted, so it needn't be nearer the real one than the gap without."], "values": {"sites": {"Cs1": {"Vzz_1e21_V_per_m2": -3.95, "asymmetry": 0.0, "isotope": "133Cs", "quadrupole_coupling_size_MHz": 0.328, "highest_NQR_line_MHz": 0.07}, "Cs2": {"Vzz_1e21_V_per_m2": -4.88, "asymmetry": 0.0, "isotope": "133Cs", "quadrupole_coupling_size_MHz": 0.404, "highest_NQR_line_MHz": 0.087}, "Rb1": {"Vzz_1e21_V_per_m2": 8.36, "asymmetry": 0.0, "isotope": "87Rb", "quadrupole_coupling_size_MHz": 27.0, "highest_NQR_line_MHz": 13.5}, "Rb2": {"Vzz_1e21_V_per_m2": 8.56, "asymmetry": 0.0, "isotope": "87Rb", "quadrupole_coupling_size_MHz": 27.6, "highest_NQR_line_MHz": 13.8}, "Bi": {"Vzz_1e21_V_per_m2": 3.73, "asymmetry": 0.0, "Vzz_axis": "along c (towards a neighbouring Cs)", "isotope": "209Bi", "quadrupole_coupling_size_MHz": 38.1, "highest_NQR_line_MHz": 6.35}, "Sb": {"Vzz_1e21_V_per_m2": 0.52, "asymmetry": 0.0, "isotope": "121Sb", "quadrupole_coupling_size_MHz": 6.85, "highest_NQR_line_MHz": 2.06}}}, "structure": {"cell": {"a": 6.412, "c": 11.832}, "sites": [["Cs", "2g", 0, 0, 0.336], ["Cs", "2h", "1/3", "2/3", 0.1677], ["Rb", "1e", "2/3", "1/3", 0], ["Rb", "1f", "2/3", "1/3", 0.5], ["Bi", "1a", 0, 0, 0], ["Sb", "1d", "1/3", "2/3", 0.5]], "relaxed_in": "r²SCAN+rVV10", "starting_structure": "a calculated one from the Open Quantum Materials Database"}, "ground_state": {"method": "r²SCAN+rVV10", "program": "dft", "energy_above_hull_meV_per_atom": 16, "magnetic_order": "none"}, "notes_on_the_results": {"notes": ["By Löwdin's projections, Bi's p orbital along the axis of Vzz holds 1.36 electrons, and the two across it 1.40 each on average. These counts move charge from anions to cations, so they compare only between sites with like neighbours, and to about 0.03 electron. In our tests an imbalance of under 0.2 electron followed the gradient poorly."]}, "run_times": {"this_property": ["r²SCAN+rVV10 single point with electric field gradients (8 atoms, 144 k-points, 800 eV cutoff): 2.1 min on 4 vCPUs (Intel Xeon).", "r²SCAN+rVV10 single point (8 atoms, 144 k-points): 52 s on 4 vCPUs (Intel Xeon).", "Together these used 12 vCPU-minutes."]}}